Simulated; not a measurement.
{"formula": "EuTaO4", "space_group": "P2/c", "property": "electric field gradients and quadrupole couplings", "method": {"name": "r²SCAN", "program": "dft", "known_error": "In our tests on 74 crystals, none a known magnet or with a U, 83 quadrupole couplings lay typically 10% from the measured ones, but small ones can be far off, and in four salts with nearly degenerate d orbitals Fe's Mössbauer splittings were mostly 1.6 to 3 times too large."}, "notes": ["The gradients are for atoms at rest. Vzz is the tensor's principal value of largest size. A coupling is the size of eQVzz/h, for the isotope's tabulated quadrupole moment Q (Stone, IAEA, INDC(NDS)-0833, 2021). A site's number counts its element's sites in the structure's order.", "Spin–orbit coupling is left out, which can move the gradients at and beside Eu and Ta. In our tests it moved some heavy elements' by next to nothing, and Bi's in Bi₂Se₃ by over half.", "The gradients are those of the magnetic state, whose order, uneven filling of the orbitals or slight distortion can give a site a gradient or an asymmetry that the structure's symmetry forbids. Where it makes a site's atoms differ, the largest is given. An NQR line leaves out the hyperfine field of that order, which would split it.", "The remaining notes are on the crystal's structure and ground state.", "r²SCAN puts Eu's filled 4f levels too high, which narrows the gap of a compound of divalent Eu or closes it, and its volume can be 5% too small. It also binds trivalent Eu too weakly, by about 0.6 eV for each Eu atom beyond its usual error, in our test against measurement.", "Beside the open 4f shell of trivalent Ce, Eu or Yb, the gap in r²SCAN usually opens at the 4f levels, and was 4 to 8 times too narrow in our tests on five oxides.", "With spin–orbit coupling a gap in r²SCAN is usually too narrow, so it needn't be nearer the real one than the gap without.", "r²SCAN can choose the wrong magnetic order, or give one to a crystal that really has none."], "caution": "Some of these results are doubtful; see the notes after them.", "structure": {"cell": {"a": 5.193, "b": 5.51, "c": 5.362, "beta": 96.54}, "sites": [["Eu", "2e", 0, 0.2358, 0.25], ["Ta", "2f", 0.5, 0.6925, 0.25], ["O", "4g", 0.2563, 0.0855, 0.6035], ["O", "4g", 0.2722, 0.4391, 0.9913]], "relaxed_in": "r²SCAN", "starting_structure": "a calculated one from the Materials Project"}, "values": {"sites": {"Eu": {"Vzz_1e21_V_per_m2": null}, "Ta": {"Vzz_1e21_V_per_m2": -26.9, "asymmetry": 0.29, "isotope": "181Ta", "quadrupole_coupling_size_MHz": 2059, "highest_NQR_line_MHz": 437}, "O1": {"Vzz_1e21_V_per_m2": -1.07, "asymmetry": 0.48, "Vzz_axis": "at 80° to its shortest bond (to Ta)", "isotope": "17O", "quadrupole_coupling_size_MHz": 0.662, "highest_NQR_line_MHz": 0.19}, "O2": {"Vzz_1e21_V_per_m2": 1.83, "asymmetry": 0.98, "isotope": "17O", "quadrupole_coupling_size_MHz": 1.13, "highest_NQR_line_MHz": 0.3}}}, "ground_state": {"method": "r²SCAN", "program": "dft", "energy_above_hull_meV_per_atom": 0, "magnetic_order": "antiferromagnetic", "kind_of_order_is_decided_in_this_method": false}, "notes_on_the_results": {"notes": ["In 10²¹ V/m², Vzz comes out as −6.98 (asymmetry 0.16) at Eu. That isn't given as a value, since the f shell isn't half full, and this calculation can't be relied on for which of its orbitals are filled.", "By Löwdin's projections, O1's p orbital along the axis of Vzz holds 1.66 electrons, and the two across it 1.62 each on average; O2's p orbital along the axis of Vzz holds 1.62 electrons, and the two across it 1.67 each on average. These counts move charge from anions to cations, so they compare only between sites with like neighbours, and to about 0.03 electron. In our tests an imbalance of under 0.2 electron followed the gradient poorly.", "Where the asymmetry is near 1, Vzz's sign and axis say little.", "The remaining notes are on the crystal's structure and ground state.", "Its Eu has a moment of about 6 μB, which marks it as trivalent, or nearly so. The real trivalent ion has no moment in its ground state, since its orbital moment, which is left out here, cancels its spin. r²SCAN also puts its one empty majority-spin 4f level at or just above the Fermi level, which closes any real gap or makes it far too narrow.", "The magnetic order is undecided, since the lowest states are too close to rank with confidence.", "The gap depends on the order: in r²SCAN and on the same k-points, another state, with a net moment of 6.0 μB per formula unit, has a gap that is 0.19 eV narrower."]}, "run_times": {"this_property": ["r²SCAN single point with electric field gradients (12 atoms, 240 k-points, spin-polarised): 69 s on 16 vCPUs (AMD EPYC).", "r²SCAN single point (12 atoms, 240 k-points, spin-polarised): 57 s on 16 vCPUs (AMD EPYC).", "Together these used 34 vCPU-minutes."]}}